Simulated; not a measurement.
{"case": "B in place of Si at the interface of NiSi₂(001) on Si(001)", "method": "The results below are calculated by density functional theory, and not measured. Each follows the name of its functional. The learned potential PET-MAD relaxed 225 starting structures. From its lowest and displacements of the best, r²SCAN in our DFT code (PAW, 500 eV, Gaussian smearing of 0.1 eV) relaxed 15 to 0.02 eV/Å on a shifted 3×3 k-mesh, and gave the listed sites' values on 6×6. The slab has a dipole correction. Its two ends are held, at the distance that PET-MAD's relaxation or else the clean cell gave, unless r²SCAN's stress across it was over 0.3 GPa and so reset that. HSE06, also in our DFT code, ran on the whole cell at r²SCAN's structures. Its value is its difference from r²SCAN on 4×4, added to r²SCAN's. Taking that on 3×3 instead moves the energies and shifts that are given by up to 0.04 eV. For 4 of HSE06's sites our DFT code warned that a state with a gap or unpaired electrons might lie lower, which wasn't pursued. Band edges are the bulk crystal's in the same functional, placed in the cell by the potential at its atoms. For the lower density, only each region's lowest site, and any undistorted rival of a distorted one, were relaxed again by r²SCAN in a wider cell, with spin where they had it and values on 3×3. The meshes leave a change of under about 0.03 eV between the densities unresolved. A site has spin only where a moment is given. Nothing has spin–orbit coupling.", "check_against_measurements": "This method failed its check against measurements: r²SCAN missed 14 segregation and partition energies at silicides and germanides by 0.46 eV (root mean square), against 0.28 eV for guessing zero, though nearly all of those rest on one study each and about half weren't at equilibrium. Its shifts at the lowest site missed 22 measured changes in the effective barrier, mostly at unknown densities of dopant, by 0.26 eV, against 0.29 eV for guessing no change, and had the right sign for only 11 of the 15 that were 0.1 eV or more. No measurement tested the segregation energy from the semiconductor's interior, which site is lowest, the barriers themselves, or any value in HSE06 or at the lower density.", "numerical_checks": "In 24 cases at contacts, r²SCAN single points in VASP came within 0.08 eV of our DFT code's for one segregation energy each and any shift, and a finer k-mesh moved those by up to 0.04 eV. A longer search found no lower site for that energy but for a form of Se in Si that only a dense sheet can take. A slab thinner by a fifth moved four dopants' energies at one contact by up to 0.07 eV from the semiconductor's interior and 0.13 eV from the metal's.", "limits": "This is one ordered interface at 0 K, with one dopant atom in each cell. It has no steps, dislocations, vacancies, clusters or second phases, which can dominate a real sample, and nothing tests whether so much of the dopant would dissolve.", "interface": "Calculated figures here are r²SCAN's, unless another method is named. NiSi₂ (fluorite type, space group Fm-3m, with a = 5.39 Å before straining) is laid with its (001) face on Si(001), and its [1 0 0] direction along the semiconductor's [1 0 0]. The semiconductor has r²SCAN's own lattice, and the contact is strained to fit it, by +1.1% both along that direction and across it. The Si ends in a plane of 4 Si, with 2 bonds between those atoms. The next plane has 4 Ni, and the one over it 8 Si. The bonds from the semiconductor to the contact, up to 1.2 times the sum of the covalent radii, are 12 Si–Ni of 2.35 to 2.36 Å and 4 Si–Si of 2.52 Å. Each Ni atom at the interface has seven Si neighbours. The slab has 30 Å of the semiconductor under 16 Å of the contact. The contact's far face is held on the strained crystal's sites, and is bare. Hydrogen closes every bond of the semiconductor's far face. The learned potential PET-MAD searched over where each crystal ends and how the two lie, with single atoms of Ni and Si added or removed, and r²SCAN relaxed 7 of its lowest structures. The lowest of those was taken. Short anneals with that potential then found no lower arrangement of the same atoms. The search may have missed a lower structure, and kept only abrupt ones, so any mixing or further reaction of the two crystals is left out. The structure wasn't compared with a measured one.", "definitions": "The segregation energy is that of the cell with B on the lowest site found at the interface, less that with it on the lowest found in one side's interior, both in place of Si. It is negative where the dopant prefers the interface, which reaches from about 3.8 Å under the boundary to 3.8 Å over it. The boundary is the height at which Si, below, meets NiSi₂. The energies in sites count from that lowest site at the interface. Every cell is neutral and has one dopant, so in an interior too the dopants form a sheet. Its carriers can pass to the other side, 1 to 2 nm away, so that reference isn't a bulk crystal's at a set Fermi level. The shift is the doped cell's barrier for electrons less the clean cell's, from the electrostatic potential at the deep atoms of each side, so that it includes any band bending in the first 1 to 2 nm. The barrier for holes changes by as much the other way. A barrier lies between the Fermi level and a band edge of bulk Si, and is negative where the Fermi level is in that band. B was also tried in place of Ni or as an interstitial, with DFT only where the potential put that near the lowest. Sites that replace different atoms are compared at the chemical potentials that the crystals Si and NiSi₂ set.", "warnings": ["Some of these results are doubtful; see the notes after them."], "dopant_density_in_1e14_per_cm2": 1.69, "segregation_energy_eV": {"from the interior of Si": {"r2SCAN": -0.62, "HSE06": -0.82}, "from the interior of NiSi₂": {"r2SCAN": -1.03, "HSE06": -1.04}}, "electron_barrier_shift_eV": {"r2SCAN": 0.33, "HSE06": 0.39}, "lowest_site_at_the_interface": {"relaxed_in": "r2SCAN", "place": "the second atomic layer of Si", "sort": "in place of Si", "height_over_the_boundary_A": -1.7, "neighbours": "4 Si at 2.10 to 2.13 Å and 1 Ni at 2.23 Å", "replaces_atom": 87}, "partition_energy_eV": {"inside NiSi₂ less inside Si": {"r2SCAN": 0.41, "HSE06": 0.22}}, "barriers_eV": {"r2SCAN": {"clean": {"for electrons": 0.22, "for holes": 0.56}, "doped": {"for electrons": 0.55, "for holes": 0.23}}, "HSE06": {"clean": {"for electrons": 0.33, "for holes": 0.82}, "doped": {"for electrons": 0.72, "for holes": 0.43}}}, "at_a_lower_density_in_r2SCAN": {"dopant_density_in_1e14_per_cm2": 0.84, "segregation_energy_eV": {"from the interior of Si": -0.54, "from the interior of NiSi₂": -1.13}, "electron_barrier_shift_eV": 0.16, "neighbours_at_the_interface": "4 Si at 2.09 to 2.13 Å and 1 Ni at 2.24 Å"}, "sites": [{"relaxed_in": "r2SCAN", "place": "the interior of Si", "sort": "in place of Si", "height_over_the_boundary_A": -16.7, "neighbours": "4 Si at 2.09 Å", "replaces_atom": 43, "counts_as_the_interface": false, "energy_eV": {"r2SCAN": 0.62, "HSE06": 0.82}, "raises_the_upper_ends_levels_against_the_lowers_by_eV": {"r2SCAN": -0.65}}, {"relaxed_in": "r2SCAN", "place": "the seventh atomic layer of Si", "sort": "in place of Si", "height_over_the_boundary_A": -8.6, "neighbours": "4 Si at 2.09 to 2.10 Å", "replaces_atom": 49, "counts_as_the_interface": false, "energy_eV": {"r2SCAN": 0.44}, "raises_the_upper_ends_levels_against_the_lowers_by_eV": {"r2SCAN": -0.58}}, {"relaxed_in": "r2SCAN", "place": "the third atomic layer of Si", "sort": "in place of Si", "height_over_the_boundary_A": -3.2, "neighbours": "4 Si at 2.09 to 2.11 Å", "replaces_atom": 86, "counts_as_the_interface": true, "energy_eV": {"r2SCAN": 0.2}, "electron_barrier_shift_eV": {"r2SCAN": 0.51}}, {"relaxed_in": "r2SCAN", "place": "the third atomic layer of Si", "sort": "in place of Si", "height_over_the_boundary_A": -3.0, "neighbours": "4 Si at 2.09 to 2.11 Å", "replaces_atom": 90, "counts_as_the_interface": true, "energy_eV": {"r2SCAN": 0.07, "HSE06": 0.09}, "electron_barrier_shift_eV": {"r2SCAN": 0.52, "HSE06": 0.61}}, {"relaxed_in": "r2SCAN", "place": "the second atomic layer of Si", "sort": "in place of Si", "height_over_the_boundary_A": -1.7, "neighbours": "4 Si at 2.10 to 2.13 Å and 1 Ni at 2.23 Å", "replaces_atom": 87, "counts_as_the_interface": true, "energy_eV": {"r2SCAN": 0.0, "HSE06": 0.0}, "electron_barrier_shift_eV": {"r2SCAN": 0.33, "HSE06": 0.39}}, {"relaxed_in": "r2SCAN", "place": "the first atomic layer of Si", "sort": "in place of Si", "height_over_the_boundary_A": -0.5, "neighbours": "4 Si at 2.10 to 2.35 Å and 2 Ni at 2.27 to 2.28 Å", "replaces_atom": 88, "counts_as_the_interface": true, "energy_eV": {"r2SCAN": 0.28}, "electron_barrier_shift_eV": {"r2SCAN": 0.19}}, {"relaxed_in": "r2SCAN", "place": "the interior of NiSi₂", "sort": "in place of Si", "height_over_the_boundary_A": 9.8, "neighbours": "4 Ni at 2.23 to 2.29 Å and 1 Si at 2.46 Å", "replaces_atom": 144, "counts_as_the_interface": false, "energy_eV": {"r2SCAN": 1.03, "HSE06": 1.04}}], "change_in_an_electrons_potential_energy": {"about": "In r²SCAN, with the dopant on that lowest site: the median over the other atoms in slices of 4 Å, against the deep atoms of Si.", "height_over_the_boundary_A": [-30, -26, -22, -18, -14, -10, -6, -2, 2, 6, 10, 14, 16], "eV": [0.0, 0.0, 0.0, 0.0, 0.0, 0.0, 0.03, -0.14, -0.3, -0.32, -0.33, -0.33, -0.33]}, "structures": {"about": "Cartesian positions in Å, both relaxed in r²SCAN. The doped one has the lowest site at the interface, and began from PET-MAD's relaxed structure. Atoms count from 1.", "cell": [[7.6993, 0.0, 0.0], [0.0, 7.6993, 0.0], [0.0, 0.0, 61.0305]], "boundary_z": 38.14, "held_atoms": [1, 2, 9, 10, 17, 18, 25, 26, 33, 34, 35, 36, 37, 38, 39, 40, 138, 139, 140, 150, 151, 152, 162, 163, 164, 174, 175, 176], "clean": ["Si 1.605 5.766 7.875", "Si 1.954 7.692 9.158", "Si 3.874 3.843 10.519", "Si 3.837 5.768 11.878", "Si 5.762 1.918 13.238", "Si 5.764 3.843 14.598", "Si 7.689 7.693 15.960", "Si 7.689 1.918 17.321", "Si 1.605 1.918 7.873", "Si 1.954 3.842 9.160", "Si 3.874 7.692 10.517", "Si 3.837 1.917 11.878", "Si 5.762 5.768 13.238", "Si 5.764 7.693 14.599", "Si 7.689 3.843 15.959", "Si 7.689 5.768 17.320", "Si 5.455 5.767 7.873", "Si 5.803 7.692 9.158", "Si 0.024 3.843 10.519", "Si 7.687 5.768 11.878", "Si 1.912 1.918 13.238", "Si 1.915 3.843 14.598", "Si 3.840 7.693 15.960", "Si 3.839 1.918 17.321", "Si 5.455 1.919 7.874", "Si 5.803 3.843 9.160", "Si 0.025 7.692 10.517", "Si 7.687 1.918 11.877", "Si 1.912 5.768 13.238", "Si 1.915 7.693 14.599", "Si 3.840 3.843 15.959", "Si 3.839 5.768 17.320", "H 0.132 5.765 7.675", "H 2.170 5.764 6.501", "H 2.172 1.920 6.500", "H 0.132 1.916 7.671", "H 3.982 5.768 7.669", "H 6.023 5.765 6.500", "H 3.982 1.919 7.673", "H 6.021 1.920 6.501", "Si 1.915 5.768 18.681", "Si 1.914 7.693 20.042", "Si 3.839 3.845 21.403", "Si 3.839 5.769 22.766", "Si 5.764 1.919 24.123", "Si 5.764 3.841 25.486", "Si 7.689 -0.001 26.847", "Si 7.689 1.920 28.216", "Si 1.914 5.770 29.558", "Si 1.915 7.683 30.930", "Si 3.839 3.857 32.290", "Si 1.915 1.919 18.682", "Si 1.914 3.844 20.042", "Si 3.839 7.692 21.403", "Si 3.839 1.919 22.762", "Si 5.764 5.769 24.128", "Si 5.764 7.696 25.486", "Si 7.689 3.841 26.847", "Si 7.689 5.769 28.200", "Si 1.914 1.920 29.580", "Si 1.915 3.857 30.930", "Si 3.839 7.684 32.290", "Si 5.764 5.768 18.681", "Si 5.764 7.692 20.042", "Si 7.689 3.845 21.403", "Si 7.689 5.769 22.766", "Si 1.914 1.919 24.123", "Si 1.914 3.841 25.486", "Si 3.839 -0.001 26.847", "Si 3.839 1.920 28.216", "Si 5.764 5.770 29.558", "Si 5.764 7.683 30.930", "Si 7.689 3.857 32.290", "Si 5.764 1.919 18.682", "Si 5.764 3.844 20.042", "Si 7.689 7.692 21.403", "Si 7.689 1.919 22.762", "Si 1.914 5.769 24.128", "Si 1.914 7.696 25.486", "Si 3.839 3.841 26.847", "Si 3.839 5.769 28.200", "Si 5.764 1.920 29.580", "Si 5.764 3.857 30.930", "Si 7.689 7.684 32.290", "Si 3.840 5.770 33.678", "Si 5.764 1.921 34.971", "Si 5.764 3.827 36.367", "Si 7.689 0.737 37.565", "Si 3.839 1.921 33.624", "Si 5.764 5.771 35.049", "Si 5.764 0.015 36.367", "Si 7.689 3.105 37.565", "Si 7.689 5.770 33.678", "Si 1.915 1.921 34.971", "Si 1.915 3.827 36.367", "Si 3.840 0.737 37.565", "Si 7.689 1.921 33.624", "Si 1.915 5.771 35.049", "Si 1.915 0.015 36.367", "Si 3.840 3.104 37.565", "Ni 1.915 0.035 38.733", "Si 3.840 7.684 39.985", "Si 1.915 1.921 40.026", "Ni 7.689 5.771 41.336", "Si 1.915 5.771 42.599", "Si 7.689 7.688 42.652", "Ni 5.764 3.857 43.964", "Ni 1.915 3.807 38.733", "Si 3.840 3.857 39.985", "Si 1.915 5.770 39.889", "Ni 7.689 1.921 41.373", "Si 1.915 1.921 42.646", "Si 7.689 3.854 42.652", "Ni 5.764 7.684 43.964", "Ni 5.764 0.035 38.733", "Si 7.689 7.684 39.985", "Si 5.764 1.921 40.026", "Ni 3.840 5.771 41.336", "Si 5.764 5.771 42.599", "Si 3.840 7.688 42.652", "Ni 1.915 3.857 43.964", "Ni 5.764 3.807 38.733", "Si 7.689 3.857 39.985", "Si 5.765 5.770 39.889", "Ni 3.840 1.921 41.373", "Si 5.764 1.921 42.646", "Si 3.840 3.854 42.652", "Ni 1.915 7.684 43.964", "Si 7.689 3.852 45.272", "Si 5.765 5.771 45.273", "Ni 3.840 1.921 46.573", "Si 5.765 1.921 47.893", "Si 3.840 3.845 47.899", "Ni 1.915 -0.001 49.179", "Si 3.840 7.697 50.515", "Si 1.915 1.921 50.517", "Ni 7.690 5.771 51.781", "Si 1.915 5.771 53.204", "Si 7.689 7.696 53.204", "Ni 5.765 3.846 54.531", "Si 7.689 7.689 45.272", "Si 5.764 1.921 45.265", "Ni 3.840 5.771 46.588", "Si 5.765 5.771 47.899", "Si 3.840 7.696 47.899", "Ni 1.915 3.843 49.179", "Si 3.840 3.844 50.515", "Si 1.915 5.771 50.514", "Ni 7.690 1.921 51.784", "Si 1.915 1.921 53.204", "Si 7.689 3.846 53.204", "Ni 5.765 7.695 54.531", "Si 3.840 3.852 45.272", "Si 1.915 5.771 45.273", "Ni 7.689 1.921 46.573", "Si 1.915 1.921 47.893", "Si 7.689 3.845 47.899", "Ni 5.765 -0.001 49.179", "Si 7.689 7.697 50.515", "Si 5.765 1.921 50.517", "Ni 3.840 5.771 51.781", "Si 5.765 5.771 53.204", "Si 3.840 7.696 53.204", "Ni 1.915 3.846 54.531", "Si 3.840 7.689 45.272", "Si 1.915 1.921 45.265", "Ni 7.689 5.771 46.588", "Si 1.915 5.771 47.899", "Si 7.689 7.696 47.899", "Ni 5.765 3.843 49.179", "Si 7.689 3.844 50.515", "Si 5.765 5.771 50.514", "Ni 3.840 1.921 51.784", "Si 5.765 1.921 53.204", "Si 3.840 3.846 53.204", "Ni 1.915 7.695 54.531"], "doped": ["Si 1.605 5.766 7.993", "Si 1.954 7.692 9.276", "Si 3.874 3.839 10.638", "Si 3.837 5.763 11.998", "Si 5.762 1.911 13.359", "Si 5.765 3.834 14.721", "Si 7.690 7.682 16.083", "Si 7.690 1.906 17.445", "Si 1.605 1.918 7.991", "Si 1.954 3.842 9.278", "Si 3.874 7.688 10.637", "Si 3.837 1.913 11.998", "Si 5.762 5.760 13.359", "Si 5.765 7.684 14.721", "Si 7.690 3.832 16.083", "Si 7.690 5.756 17.444", "Si 5.455 5.767 7.991", "Si 5.803 7.692 9.276", "Si 0.024 3.839 10.638", "Si 7.687 5.763 11.998", "Si 1.912 1.911 13.359", "Si 1.915 3.834 14.721", "Si 3.840 7.682 16.083", "Si 3.840 1.906 17.445", "Si 5.455 1.919 7.993", "Si 5.803 3.843 9.278", "Si 0.024 7.689 10.636", "Si 7.687 1.913 11.997", "Si 1.912 5.760 13.359", "Si 1.915 7.684 14.721", "Si 3.840 3.832 16.083", "Si 3.839 5.756 17.444", "H 0.132 5.765 7.793", "H 2.170 5.764 6.619", "H 2.172 1.920 6.618", "H 0.132 1.916 7.789", "H 3.982 5.768 7.787", "H 6.023 5.765 6.619", "H 3.982 1.919 7.791", "H 6.021 1.920 6.619", "Si 1.915 5.754 18.807", "Si 1.915 7.676 20.171", "Si 3.841 3.826 21.530", "Si 3.842 5.747 22.896", "Si 5.765 1.899 24.255", "Si 5.765 3.816 25.629", "Si 7.693 -0.027 26.973", "Si 7.699 1.885 28.352", "Si 1.916 5.752 29.704", "Si 1.916 7.642 31.123", "Si 3.846 3.831 32.400", "Si 1.915 1.903 18.808", "Si 1.915 3.828 20.169", "Si 3.842 7.673 21.532", "Si 3.842 1.900 22.890", "Si 5.765 5.742 24.262", "Si 5.765 7.673 25.616", "Si 7.698 3.812 26.985", "Si 7.698 5.747 28.330", "Si 1.916 1.870 29.735", "Si 1.916 3.826 31.053", "Si 3.884 7.638 32.453", "Si 5.765 5.753 18.805", "Si 5.765 7.676 20.168", "Si 7.689 3.826 21.530", "Si 7.688 5.747 22.896", "Si 1.916 1.897 24.248", "Si 1.916 3.817 25.614", "Si 3.838 -0.027 26.973", "Si 3.832 1.885 28.352", "Si 5.766 5.743 29.672", "Si 5.766 7.651 31.045", "Si 7.685 3.830 32.401", "Si 5.765 1.903 18.807", "Si 5.765 3.828 20.167", "Si 7.688 7.673 21.532", "Si 7.688 1.900 22.891", "Si 1.916 5.745 24.255", "Si 1.916 7.674 25.610", "Si 3.832 3.812 26.985", "Si 3.833 5.747 28.330", "Si 5.766 1.889 29.701", "Si 5.766 3.831 31.038", "Si 7.648 7.638 32.454", "Si 3.908 5.707 33.833", "Si 5.767 2.031 35.196", "B 5.766 3.717 36.472", "Si 7.676 0.768 37.573", "Si 3.896 1.908 33.744", "Si 5.766 5.475 35.322", "Si 5.766 -0.074 36.402", "Si 7.573 3.139 37.442", "Si 7.624 5.707 33.833", "Si 1.917 1.899 35.000", "Si 1.917 3.807 36.383", "Si 3.857 0.768 37.574", "Si 7.638 1.908 33.745", "Si 1.917 5.749 35.095", "Si 1.916 0.001 36.406", "Si 3.959 3.138 37.443", "Ni 1.917 0.069 38.751", "Si 3.840 7.709 40.001", "Si 1.917 1.954 40.025", "Ni 7.696 5.778 41.331", "Si 1.917 5.780 42.595", "Si 7.692 7.703 42.645", "Ni 5.767 3.876 43.965", "Ni 1.918 3.811 38.713", "Si 3.844 3.865 39.946", "Si 1.917 5.779 39.884", "Ni 7.691 1.949 41.380", "Si 1.917 1.944 42.650", "Si 7.693 3.872 42.652", "Ni 5.767 7.694 43.955", "Ni 5.767 0.059 38.764", "Si 7.695 7.709 40.001", "Si 5.767 1.966 40.020", "Ni 3.838 5.778 41.331", "Si 5.767 5.780 42.592", "Si 3.841 7.703 42.646", "Ni 1.917 3.875 43.970", "Ni 5.767 3.844 38.695", "Si 7.690 3.865 39.945", "Si 5.767 5.782 39.905", "Ni 3.843 1.949 41.380", "Si 5.767 1.941 42.651", "Si 3.841 3.873 42.652", "Ni 1.917 7.699 43.955", "Si 7.691 3.867 45.271", "Si 5.766 5.786 45.272", "Ni 3.842 1.930 46.568", "Si 5.766 1.928 47.889", "Si 3.841 3.854 47.895", "Ni 1.916 0.007 49.178", "Si 3.840 7.701 50.514", "Si 1.915 1.927 50.516", "Ni 7.690 5.773 51.779", "Si 1.915 5.771 53.204", "Si 7.689 7.696 53.204", "Ni 5.765 3.846 54.531", "Si 7.691 7.699 45.266", "Si 5.766 1.933 45.259", "Ni 3.841 5.784 46.589", "Si 5.766 5.780 47.899", "Si 3.841 7.708 47.899", "Ni 1.916 3.849 49.176", "Si 3.840 3.847 50.513", "Si 1.915 5.776 50.512", "Ni 7.690 1.924 51.783", "Si 1.915 1.921 53.204", "Si 7.689 3.846 53.204", "Ni 5.765 7.695 54.531", "Si 3.842 3.867 45.271", "Si 1.917 5.787 45.272", "Ni 7.690 1.930 46.568", "Si 1.916 1.928 47.888", "Si 7.690 3.854 47.896", "Ni 5.765 0.007 49.179", "Si 7.690 7.701 50.514", "Si 5.765 1.927 50.516", "Ni 3.840 5.773 51.779", "Si 5.765 5.771 53.204", "Si 3.840 7.696 53.204", "Ni 1.915 3.846 54.531", "Si 3.842 7.699 45.266", "Si 1.917 1.934 45.261", "Ni 7.691 5.784 46.589", "Si 1.916 5.779 47.899", "Si 7.690 7.708 47.899", "Ni 5.765 3.850 49.176", "Si 7.690 3.847 50.513", "Si 5.765 5.776 50.512", "Ni 3.840 1.924 51.783", "Si 5.765 1.921 53.204", "Si 3.840 3.846 53.204", "Ni 1.915 7.695 54.531"]}, "notes_on_the_results": {"warnings": ["In r²SCAN a site in the third atomic layer of Si is only 0.07 eV over the interface's lowest and gives a shift of +0.52 eV, so the shift hangs on which is taken.", "On some of the other sites r²SCAN's Fermi level reaches a band edge, which limits their shifts.", "In r²SCAN a site about halfway to the interior of Si differs from the like site there by −0.18 eV, so that reference depends on its depth or its neighbours."]}, "run_times": ["r²SCAN relaxation in our DFT code, 20 runs (176 to 352 atoms): 218 to 566 s each on 16 vCPUs (AMD EPYC).", "search of the dopant's sites with the learned potential PET-MAD (176 atoms): 824 s on 16 vCPUs (AMD EPYC).", "r²SCAN single point in our DFT code, 24 runs (176 to 352 atoms): 138 to 781 s each on 16 vCPUs (AMD EPYC).", "HSE06 single point in our DFT code, 5 runs (176 atoms): 330 to 759 s each on 60 vCPUs (AMD EPYC, Intel Xeon).", "HSE06 single point in our DFT code, 5 runs (176 atoms): 352 to 467 s each on 32 vCPUs (AMD EPYC).", "r²SCAN single point in our DFT code, 2 runs (352 atoms): 356 to 406 s each on 32 vCPUs (AMD EPYC).", "r²SCAN band edges of a bulk crystal in our DFT code, 2 runs (2 atoms): 5 s each on 16 vCPUs (AMD EPYC).", "HSE06 band edges of a bulk crystal in our DFT code (2 atoms): 7 s on 16 vCPUs (AMD EPYC)."]}